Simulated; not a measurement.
{"formula": "Ag2BiSbSe4", "space_group": "Imma", "property": "point defect", "of": {"defect": "Bi on Ag's site", "site": ["Ag", "4a", 0, 0, 0]}, "method": {"name": "HSE06 supercell at one k-point, with the atoms held where r²SCAN left them after a search in PBEsol, and corrected for its size", "program": "VASP 6.6.1, with our DFT code for the band gap and the permittivities, and pydefect 0.10.1 for the correction"}, "notes": ["Only the nearest neighbours are listed, so longer bonds may be left out.", "A shallow level's depth isn't the hybrid's own, since the model takes its mass and permittivity from the study in r²SCAN.", "The remaining notes are on the crystal's structure and ground state.", "r²SCAN puts Cu's and Ag's filled d levels too high, so such a compound's gap is typically 0.6 to 1.1 eV too narrow, and can close."], "caution": "Some of these results are doubtful; see the notes after them.", "structure": {"cell": {"a": 8.181, "b": 8.224, "c": 11.604}, "sites": [["Ag", "4a", 0, 0, 0], ["Ag", "4c", 0.25, 0.25, 0.25], ["Bi", "4b", 0, 0, 0.5], ["Sb", "4d", 0.25, 0.25, 0.75], ["Se", "8h", 0, 0.0015, 0.246], ["Se", "8i", 0.2419, 0.25, 0.0007]], "relaxed_in": "r²SCAN", "starting_structure": "a calculated one from the Alexandria database"}, "values": {"host_band_gap_eV": 0.66, "stable_charges": [2, 1, 0], "further_charges_may_be_stable": true, "transition_levels": [{"charges": "+2/+1", "above_valence_band_eV": 0.66, "below_conduction_band_eV": 0.0, "kind": "shallow donor"}, {"charges": "+1/0", "above_valence_band_eV": 0.66, "below_conduction_band_eV": 0.0, "kind": "shallow donor"}]}, "ground_state": {"method": "r²SCAN", "program": "our DFT code", "energy_above_hull_meV_per_atom": 18, "magnetic_order": "none"}, "notes_on_the_results": {"notes": ["Charges from +4 to +2 were calculated, in a supercell of 64 atoms whose images lie 11.6 Å apart. There, at one mean-value k-point, away from Γ, VASP relaxed ten defect structures with PBEsol, and then, with r²SCAN, the best at each charge that the defect held. A relaxation stops, often at its first step in the second functional, once it is predicted to gain under 4 meV more in the first or 8 meV in the second, and that gain is counted. One that runs out of steps may have up to 50 meV left. The size correction (after Kumagai and Oba) uses a static permittivity of 80 to over 200 by axis. Of two sites it is on the one that is lowest at a charge of +4, by 0.34 eV in PBEsol. Its other charges were started only there, and on another site its levels may differ.", "VASP then ran HSE06 on one of the defect's structures and on the perfect cell, with the atoms held. Those are the states that were stable in r²SCAN or might become so, and the hybrid hasn't tested any other charge. The valence-band top is the perfect cell's highest level, moved by r²SCAN's step from its k-point to the true top, and the gap of 0.7 eV is HSE06's by our DFT code. These values leave out spin–orbit coupling, which narrows the ground state's gap by 0.08 eV.", "As the Fermi level rises through the gap, the defect's charge goes from +2 to +1, then 0. (+2/+1) is shallow: no supercell had that charge, and a hydrogen-like model with a calculated band mass of 0.22 free-electron masses binds it by under 0.01 eV. (+1/0) is shallow: no supercell had that charge, and a hydrogen-like model with a calculated band mass of 0.22 free-electron masses binds it by under 0.01 eV. No negative state was found to be stable in the gap.", "Counting from the valence-band top, the study from r²SCAN's energies, in the same gap, has (+2/+1) shallow, under 0.01 eV from the conduction-band bottom by a hydrogen-like model; (+1/0) shallow, under 0.01 eV from the conduction-band bottom by a hydrogen-like model.", "At a charge of +2, it has 6 Se at 2.89 Å, where Ag had 6 Se at 2.85 Å.", "No run was made at a charge of +1 and 0, so a deeper state there isn't ruled out. No run was made at a negative charge, since the search stops where PBEsol shows no level of the defect's own for more electrons, so such a state isn't ruled out."], "on_the_method": {"known_error": "This sort of defect wasn't checked systematically, but donors' levels deeper than 0.1 eV were 0.3 eV from measured ones on average, and anion vacancies' 0.5 eV."}}, "run_times": {"this_property": ["Our DFT code, HSE06 single point with band energies (16 atoms, 48 k-points, bands at 9 k-points): 6.2 min on 16 vCPUs (Intel Xeon).", "Our DFT code, HSE06 single point (16 atoms, 48 k-points): 3.6 min on 16 vCPUs (Intel Xeon).", "Our DFT code, r²SCAN single point with band energies (16 atoms, 48 k-points, bands at 4 k-points): 32 s on 4 vCPUs (Intel Xeon).", "Our DFT code, r²SCAN DFPT Γ-point phonons, permittivity and Born charges with their ground state (16 atoms, 72 k-points, 7×7×7 k-mesh for the density and further k-points of its own for the field's response): 9.0 min on 16 vCPUs (Intel Xeon).", "Our DFT code, r²SCAN DFPT Γ-point phonons with their ground state (16 atoms, 6×6×6 k-mesh): 6.0 min on 16 vCPUs (Intel Xeon).", "pydefect, finite-size charge corrections, 13 runs: 2 to 4 s each on 4 vCPUs (AMD EPYC), summing to 34 s.", "Its runs, timed or not, include those on the perfect crystal, and the semilocal search for the defect's structures."]}}